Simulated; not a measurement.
{"formula": "Ni2Zn3In", "space_group": "P6/mmm", "property": "relaxed structure and formation energy", "method": {"name": "r²SCAN", "program": "dft", "known_error": "On alloys and other crystals with few anions or none in our tests, it missed measured formation enthalpies by 0.05 eV per atom and volumes by 1.5% on average. Its competing phases and elements may have used any of our builds. Put on one zero, their energies agreed within 0.13 meV per atom in nine of ten, but about one magnetic run in fifty ended in another state."}, "notes": ["A learned potential took the relaxation's first steps, and DFT finished it. No distortion of lower symmetry was looked for, except any that an order of spins or orbitals brings, so the crystal may be unstable against one.", "The hull is built from a list of measured and predicted phases of these elements, in the same method. Most of those were relaxed by a learned potential and then loosely by DFT, which in a few left the potential's cell as it was.", "In our tests the cohesive energies of 22 transition metals missed by 0.4 eV per atom on average, and a compound carries its elements' errors in proportion.", "The states at the Fermi level are averaged over about 0.1 eV.", "The formation energy is relative to ferromagnetic fcc Ni, hcp Zn and tetragonal In.", "Our list of phases has no other structure of this formula, so none was compared."], "values": {"formation_energy_eV_per_atom": -0.13, "energy_above_hull_meV_per_atom": 88, "cohesive_energy_eV_per_atom": 2.82, "band_gap_eV": 0.0, "states_at_fermi_level_per_eV_per_atom": 0.45, "unenhanced_sommerfeld_coefficient_mJ_per_K2_per_mol_of_atoms": 1.06, "density_g_per_cm3": 8.36, "volume_Å3_per_atom": 14.18, "magnetic_order": "none", "dimensions_of_bonding": 3, "is_polar": false, "nearest_neighbours_Å": {"Zn–Zn": 2.45, "Ni–Zn": 2.49, "Ni–In": 2.83}, "neighbours": {"Ni": "6 Zn at 2.49 Å, 3 Ni at 2.83 Å and 3 In at 2.83 Å", "Zn": "4 Zn at 2.45 Å, 4 Ni at 2.49 Å and 4 In at 3.19 Å [distorted icosahedron]", "In": "6 Ni at 2.83 Å and 12 Zn at 3.19 Å"}, "lowest_mixture_of_other_formulas": [{"formula": "Ni16Zn53", "space_group": "Cmce", "share_of_atoms": 0.518, "formation_energy_eV_per_atom": -0.201, "structure_is_from": "the Materials Project"}, {"formula": "Ni2In3", "space_group": "P-3m1", "share_of_atoms": 0.278, "formation_energy_eV_per_atom": -0.223, "structure_is_from": "the Materials Project"}, {"formula": "NiZn", "space_group": "P4/mmm", "share_of_atoms": 0.204, "formation_energy_eV_per_atom": -0.254, "structure_is_from": "the Materials Project"}], "energy_above_that_mixture_meV_per_atom": 88}, "structure": {"cell": {"a": 4.897, "c": 4.097}, "sites": [["Ni", "2c", "1/3", "2/3", 0], ["Zn", "3g", 0.5, 0, 0.5], ["In", "1a", 0, 0, 0]], "relaxed_in": "r²SCAN", "before_relaxation": {"source": "a calculated one from the Alexandria database", "space_group": "P6/mmm", "cell": {"a": 4.977, "c": 4.151}, "sites": [["Ni", "2c", "1/3", "2/3", 0], ["Zn", "3g", 0.5, 0, 0.5], ["In", "1a", 0, 0, 0]]}}, "notes_on_the_results": {"notes": ["No lower state came from starting with parallel or opposed spins."]}, "run_times": {"relaxation_and_ground_state": ["The learned potential PET-OMat, first guess at the structure, which DFT may not use (6 atoms): 11 s on 4 vCPUs (AMD EPYC).", "r²SCAN single point, 12 runs: from 6 s (6 atoms, 441 k-points, light settings) to 13 s (12 atoms, 245 k-points, spin-polarised, light settings) on 4 vCPUs (AMD EPYC), summing to 1.8 min.", "r²SCAN single point, 2 runs (12 atoms, spin-polarised, light settings): 9 s (288 k-points) and 12 s (384 k-points) on 16 vCPUs (AMD EPYC).", "r²SCAN relaxation (6 atoms, 576 k-points, 6 steps): 13 s on 4 vCPUs (AMD EPYC).", "r²SCAN single point with band energies (6 atoms, 640 k-points, bands at 224 k-points): 11 s on 4 vCPUs (AMD EPYC).", "Together these used 15 vCPU-minutes."]}}